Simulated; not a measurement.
{"formula": "BP", "space_group": "F-43m", "property": "sound speeds, the Debye temperature, and rough estimates of the thermal conductivity", "method": {"name": "Christoffel's equation for sound, starting from the crystal as relaxed in SCAN", "program": "VASP 6.6.1", "run_in": "SCAN", "by_quantity": ["Debye temperature, longitudinal speed of sound, transverse speed of sound: SCAN, from the elastic constants"], "in_general": "The elastic constants, from strained cells in the ground state's own method, give the speeds and the Debye temperature. Cahill's model gives the conductivity of a glass, and Slack's formula a rough one for the crystal, with no scattering calculated and the anharmonicity guessed from Poisson's ratio. In our test on 51 measured crystals, with r²SCAN's elastic constants, Slack's was typically off by a factor of 2.6, either way. The ground state's own program gives the stresses. Our own scripts fit the elastic constants to them, and apply the published formulas."}, "structure": {"cell": {"a": 4.525}, "sites": [["B", "4a", 0, 0, 0], ["P", "4c", 0.25, 0.25, 0.25]], "relaxed_in": "SCAN", "starting_structure": "a measured one from the Crystallography Open Database"}, "values": {"longitudinal_sound_speed_of_a_polycrystal_in_km/s": 11.74, "shear_sound_speed_of_a_polycrystal_in_km/s": 7.71, "Debye_mean_of_the_sound_speeds_in_km/s": 8.43, "highest_sound_speed_in_any_direction_in_km/s": 12.2, "lowest_sound_speed_in_any_direction_in_km/s": 7.0, "acoustic_impedance_of_a_polycrystal_in_MRayl": 35.2, "Debye_temperature_from_the_elastic_constants_in_K": 1109, "least_lattice_thermal_conductivity_at_300_K_by_Cahill's_model_in_W/(m_K)": 1.66, "lattice_thermal_conductivity_at_300_K_by_Slack's_formula_in_W/(m_K)": 437.3}, "notes_on_the_results": {"notes": ["Sound, from the elastic constants by VASP's SCAN: in a polycrystal 11.74 km/s lengthwise and 7.71 in shear, from a bulk modulus of 175 GPa, a shear modulus of 178 GPa and a density of 3.00 g/cm³. Its acoustic impedance is 35.2 MRayl.", "The three waves' speeds in km/s are 11.12, 8.23 and 8.23 along a. Over all directions they range from 7.00 to 12.20.", "Debye temperature: 1109 K, from a mean speed of 8.43 km/s, which is over the single crystal's directions and weights the slowest waves most.", "Cahill's model gives 1.66 W/(m K) at 300 K for the conductivity that its lattice would have as a glass, which is roughly the least that it could have.", "Slack's formula gives 440 W/(m K) at 300 K, for 2 atoms in the primitive cell and a Grüneisen parameter of 1.02, which is only guessed from Poisson's ratio, 0.12. No scattering of phonons was calculated."]}, "run_times": {"this_calculation": ["The learned potential PET-OMat, finite-difference Hessian to precondition DFT's relaxation, 2 runs (2 atoms): 8 s each on 4 vCPUs (AMD EPYC).", "VASP, SCAN relaxation in a fixed cell for the elastic constants, 2 runs (2 atoms, 9×9×9 k-mesh, 3 steps): 27 s each on 4 vCPUs (AMD EPYC).", "Together these used 4.7 vCPU-minutes."]}}